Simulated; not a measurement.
{"formula": "YAgSn2Se4", "space_group": "P2/m", "property": "Seebeck coefficient against doping and temperature", "of": {"carriers": "holes"}, "method": {"name": "Boltzmann equation at a constant relaxation time, on HSE06's bands with spin–orbit coupling, as our own script fitted them to its levels and r²SCAN's", "program": "The DFT code and BoltzTraP2 26.3.1", "known_error": "In our tests on 16 doped crystals with gaps under 1 eV in r²SCAN, it missed 66 measured coefficients by 20 μV/K in the median, and nine in ten by under 70."}, "notes": ["BoltzTraP2 interpolated the bands from 667 k-points that symmetry leaves distinct, and misses further points near the edges by about 1 meV.", "Each mass is that of one parabolic band with as many holes and the same conductivity or Seebeck coefficient. Those are of the holes alone, and count the undoped crystal's own among them.", "The values without an axis are for grains of all orientations side by side. In so low a symmetry the axes are the conductivity's principal ones, which are found anew at each doping and temperature.", "While one sign of carrier conducts, the coefficient depends on how the relaxation time changes with energy, and not on its length. The second set of values has scattering in proportion to the density of states, which in doped crystals missed measurements by more, nearly always falling short, and sometimes had the wrong sign.", "The highest power factor is sought among the dopings of 10¹⁷ to 10²¹ per cm³ that give the coefficient the carriers' own sign, and leave the Fermi level within 0.5 eV of the gap.", "Doping only moves the Fermi level in the static crystal's bands, which is crude at 10²¹ per cm³. Phonon drag and polarons are left out, and whether the crystal can be so doped or so heated isn't calculated.", "The remaining notes are on the crystal's structure and ground state.", "r²SCAN+rVV10 puts Cu's and Ag's filled d levels too high, so such a compound's gap is typically 0.6 to 1.1 eV too narrow, and can close."], "caution": "Some of these results are doubtful; see the notes after them.", "structure": {"cell": {"a": 7.089, "b": 4.146, "c": 7.337, "beta": 109.34}, "sites": [["Ag", "1a", 0, 0, 0], ["Y", "1e", 0.5, 0.5, 0], ["Sn", "1f", 0, 0.5, 0.5], ["Sn", "1g", 0.5, 0, 0.5], ["Se", "2m", 0.259, 0, 0.7625], ["Se", "2n", 0.2474, 0.5, 0.2353]], "relaxed_in": "r²SCAN+rVV10", "starting_structure": "a calculated one from the Alexandria database"}, "values": {"net_doping_per_cm3": [1e+18, 1e+19, 1e+20, 1e+21], "seebeck_coefficient_microvolt_per_K": {"300 K": [525, 330, 157, 41], "600 K": [627, 429, 238, 78], "900 K": [498, 477, 284, 106]}, "seebeck_coefficient_with_scattering_by_density_of_states_microvolt_per_K": {"300 K": [435, 246, 98, 24], "600 K": [556, 360, 180, 54], "900 K": [338, 419, 234, 81]}, "seebeck_coefficient_by_axis_microvolt_per_K": {"best conducting": {"300 K": [524, 329, 157, 39], "600 K": [625, 427, 236, 74], "900 K": [583, 474, 280, 101]}, "second": {"300 K": [518, 324, 152, 38], "600 K": [620, 423, 232, 73], "900 K": [361, 468, 278, 102]}, "third": {"300 K": [549, 353, 172, 54], "600 K": [649, 452, 258, 96], "900 K": [598, 502, 308, 123]}}, "conductivity_over_relaxation_time_1e18_per_ohm_m_s": {"300 K": [0.074, 0.74, 7.2, 59], "600 K": [0.068, 0.68, 6.7, 57], "900 K": [0.083, 0.63, 6.2, 55]}, "conductivity_over_relaxation_time_by_axis_1e18_per_ohm_m_s": {"best conducting": {"300 K": [0.11, 1.1, 10, 83], "600 K": [0.098, 0.97, 9.5, 79], "900 K": [0.11, 0.89, 8.7, 75]}, "second": {"300 K": [0.087, 0.86, 8.1, 61], "600 K": [0.075, 0.75, 7.2, 59], "900 K": [0.099, 0.68, 6.6, 55]}, "third": {"300 K": [0.029, 0.29, 3.1, 33], "600 K": [0.032, 0.32, 3.2, 34], "900 K": [0.041, 0.33, 3.3, 34]}}, "undoped_seebeck_coefficient_microvolt_per_K": {"600 K": 16, "900 K": 54}, "undoped_seebeck_coefficient_with_scattering_by_density_of_states_microvolt_per_K": {"600 K": -410, "900 K": -137}, "undoped_seebeck_coefficient_by_axis_microvolt_per_K": {"best conducting": {"600 K": -308, "900 K": -197}, "second": {"600 K": 405, "900 K": 318}, "third": {"600 K": 372, "900 K": 354}}, "undoped_conductivity_over_relaxation_time_1e18_per_ohm_m_s": {"600 K": 0.0013, "900 K": 0.053}, "undoped_conductivity_over_relaxation_time_by_axis_1e18_per_ohm_m_s": {"best conducting": {"600 K": 0.0021, "900 K": 0.082}, "second": {"600 K": 0.0013, "900 K": 0.055}, "third": {"600 K": 0.00049, "900 K": 0.021}}, "undoped_carriers_of_each_sign_per_cm3": {"600 K": 9600000000000000.0, "900 K": 4.5e+17}, "fermi_level_below_the_valence_band_top_eV": {"300 K": [-0.08, -0.02, 0.06, 0.24], "600 K": [-0.24, -0.12, 0.02, 0.23], "900 K": [-0.4, -0.23, -0.04, 0.22]}, "conductivity_mass_in_electron_masses": {"300 K": [0.38, 0.38, 0.39, 0.48], "600 K": [0.41, 0.41, 0.42, 0.49], "900 K": [0.45, 0.45, 0.45, 0.52]}, "seebeck_mass_in_electron_masses": {"300 K": [1.3, 1.3, 1.4, 1.4], "600 K": [1.4, 1.4, 1.4, 1.4], "900 K": [1.4, 1.4, 1.4, 1.3]}, "highest_power_factor_over_relaxation_time_1e10_W_per_m_K2_s": {"300 K": 19, "600 K": 46, "900 K": 71}, "doping_at_that_power_factor_per_cm3": {"300 K": 2e+20, "600 K": 3e+20, "900 K": 5e+20}, "seebeck_coefficient_at_that_power_factor_microvolt_per_K": {"300 K": 122, "600 K": 149, "900 K": 162}, "gap_of_these_bands_eV": 0.9}, "ground_state": {"method": "r²SCAN+rVV10", "program": "dft", "energy_above_hull_meV_per_atom": 87, "magnetic_order": "none"}, "notes_on_the_results": {"notes": ["The bands are r²SCAN's, corrected by a fit to HSE06's own levels at 42 k-points. Near the edges the fit misses a point that is left out of it by about 5 meV, on average.", "The bands have a gap of 0.90 eV, against a gap of 0.64 eV in r²SCAN with spin–orbit coupling. HSE06 was made self-consistent on a thin k-mesh, which can widen a narrow gap by about 0.05 eV.", "Within 0.3 eV of their top, the valence bands have maxima at a point near k = (0, 0.15, 0.5) (2 valleys) and at the zone-boundary point k = (0, 0.5, 0) (one valley, 0.02 eV lower). Here k is in the reciprocal axes of the conventional cell. Valleys with a barrier of under 15 meV between them count as one.", "The undoped crystal's own electrons and holes change the coefficient by 10 μV/K or more up to 10¹⁸ per cm³ at 900 K, and the second set's often at heavier doping and lower temperature too. Those values hang on the gap, and on giving electrons and holes the same relaxation time.", "The undoped values hang on the gap, and the coefficient above all on the assumption that electrons and holes have the same relaxation time. At 600 and 900 K the two sets disagree even in its sign, so the bands alone don't settle it. At 600 K they hold only for a perfect crystal, since a real one's defects can outnumber so few carriers. At 300 K the gap is too wide for the sums to give them."]}, "run_times": {"this_property": ["r²SCAN single point, 2 runs (8 atoms): 7 s (48 k-points) and 15 s (200 k-points) on 4 vCPUs (AMD EPYC).", "r²SCAN single point with band energies (8 atoms, 120 k-points, bands at 193 k-points): 10 s on 16 vCPUs (AMD EPYC).", "r²SCAN single point with band energies (8 atoms, 120 k-points, bands at 27 k-points): 14 s on 4 vCPUs (AMD EPYC).", "r²SCAN+SOC single point with band energies, 12 runs (8 atoms, 96 k-points): from 14 s (bands at 14 k-points) to 49 s (bands at 89 k-points) on 16 vCPUs (Intel Xeon), summing to 5.8 min.", "Gaussian-process model of a hybrid's correction to the bands, 3 runs: 2 to 3 s each on 4 vCPUs (Intel Xeon), summing to 8 s.", "HSE06+SOC single point with band energies, 2 runs (8 atoms, 16 k-points, light settings): 1.8 min (bands at 18 k-points) and 2.3 min (bands at 14 k-points) on 16 vCPUs (Intel Xeon).", "BoltzTraP2, band interpolation and Boltzmann transport (8 atoms, 6 bands, 667 irreducible k-points): 40 s on 4 vCPUs (Intel Xeon).", "BoltzTraP2, band interpolation and search for valleys (8 atoms, 6 bands, 667 irreducible k-points): 24 s on 4 vCPUs (Intel Xeon).", "Together these used 2.8 vCPU-hours."]}}